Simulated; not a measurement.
{"formula": "LuCd", "space_group": "Pm-3m", "property": "surface energy and work function", "of": {"face": "(1 0 0)", "terminations": ["Cd, with Lu at 1.82 Å beneath it as cut", "Lu, with Cd at 1.82 Å beneath it as cut"]}, "method": {"name": "r²SCAN on a slab", "program": "dft", "known_error": "In our r²SCAN tests, work functions were 0.2 eV too low on average and up to 0.7 (37 faces of 16 crystals), and five elements' mean surface energies within 21% of measurement; compounds' are untested."}, "notes": ["The surface stress is rough: in our test on one face of a metal, it went from 0.8 to 1.9 N/m with the mesh and the thickness.", "The cut breaks 30.1 Lu–Cd (3.15 Å), 7.5 Cd–Cd (3.64 Å) and 7.5 Lu–Lu (3.64 Å) bonds per nm², for the two new faces together.", "The slab's two sides differ, so its energy and stress are their means, and any pair of numbers is in the order of the terminations.", "The slab is bare and stoichiometric. A learned potential (PET-OMat) chose its cut and starting positions, from which r²SCAN relaxed it, with its middle held. A reconstruction may have been missed, and no other thickness was tried."], "values": {"mean_surface_energy_J_per_m2": 1.34, "work_function_eV": [4.0, 3.21], "mean_tensile_surface_stress_averaged_over_directions_N_per_m": 1.3, "outer_atoms_move_out_from_slab_middle_A": [{"Cd": 0.02}, {"Lu": -0.07}]}, "structure": {"cell": {"a": 3.643}, "sites": [["Lu", "1a", 0, 0, 0], ["Cd", "1b", 0.5, 0.5, 0.5]], "relaxed_in": "r²SCAN", "starting_structure": "a calculated one from the Materials Project", "slab": {"atoms": 8, "thickness_A": 14.6, "surface_cell": {"a": 3.64, "b": 3.64, "gamma": 90.0}}}, "ground_state": {"method": "r²SCAN", "program": "dft", "energy_above_hull_meV_per_atom": 0, "magnetic_order": "none"}, "run_times": {"this_property": ["The learned potential PET-OMat, first guess at the structure, which DFT may not use (2 atoms): 7 s on 4 vCPUs (Intel Xeon).", "The learned potential PET-OMat, screening and relaxations of candidate slabs, 3 runs (at most 112 atoms): from 30 s (1 face) to 39 s (7 faces) on 16 vCPUs (AMD EPYC), summing to 1.7 min.", "r²SCAN relaxation in a fixed cell, 3 runs (cell with vacuum): from 13 s (14 atoms, 49 k-points, 4 steps) to 66 s (28 atoms, 35 k-points, 6 steps) on 16 vCPUs (AMD EPYC), summing to 95 s.", "r²SCAN relaxation in a fixed cell (8 atoms, 100 k-points, cell with vacuum, 4 steps): 24 s on 4 vCPUs (AMD EPYC).", "r²SCAN single point, 2 runs (cell with vacuum): 16 s (12 atoms, 165 k-points) and 64 s (28 atoms, 77 k-points) on 16 vCPUs (AMD EPYC).", "r²SCAN single point, 6 runs: from 12 s (2 atoms, 4,050 k-points) to 84 s (4 atoms, 2,387 k-points) on 4 vCPUs (AMD EPYC), summing to 3.9 min.", "Together these used 91 vCPU-minutes.", "These runs were for 4 cuts of its faces together."]}}